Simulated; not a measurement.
{"material": "amorphous Nd₀.₇Ta₀.₃O₁.₈ on GaN", "family": "amorphous insulators on GaN and silicon carbide", "design": {"channel": "GaN", "host": "Nd", "guest": "Ta", "share": 0.3, "nitrogen": 0}, "what": "one cell of amorphous Nd₀.₇Ta₀.₃O₁.₈", "formula": "Nd24Ta10O61", "method": "Quenched from the melt with the learned potential PET-MAD, which also gave the vibrations, and relaxed with its cell in r²SCAN (our DFT code). The gap with vibrations is from one snapshot, so its difference from the gap at rest is noisy. A gap is at Γ. It passes over one filled level for every 20 anions, and up to as many empty ones that are spread over fewer than ten atoms. The optical permittivity is from r²SCAN in VASP.", "check_against_measurements": {"summary": "Barriers for holes were compared with 18 photoemission values from three groups, mostly of simple oxides on GaN. A change of insulator within one group's values was 0.63 eV off, against 1.03 eV for predicting no change, but among the metal oxides alone it was hardly better than predicting no change. Barriers for electrons failed the same check (1.6 eV off, no better than no change), and oxynitrides, the interface's own dipole and the other properties are unchecked.", "properties": {"barrier for holes": {"bar": "missed, with an error in a change of 0.63 eV, where 0.5 was allowed and predicting no change gives 1.03", "least_change_taken_as_resolved": "0.65 eV"}}, "failed": {"barrier for electrons": "an error in a change of 1.63 eV, against a bar of 0.50 and 1.60 for predicting no change"}}, "caveats": ["The learned potential treated Nd as La. DFT has Nd with its 4f shell in the core, so the edges leave out any 4f levels.", "The hybrid's gaps of these glasses can miss those of real films by about 2 eV either way. Silica's is 9.9 eV against a measured 8.9 (Afanas'ev and Stesmans, 2000), and MgO's barriers on GaN are 2.3 eV for holes and 0.1 for electrons, against a measured 1.2 and 2.8 (Supardan and colleagues, 2019)."], "caution": "Some of these results are doubtful; see the notes after them.", "quench_ps": 14.1, "partly_crystallised": true, "density_g_cm3": 7.628, "optical_permittivity_zz": 4.298, "gap_ev": {"r2scan": 4.39, "hse06": 5.443, "dielectric_dependent_pbe0": 6.038, "dielectric_dependent_pbe0_with_vibrations": 5.715}, "cations": {"Nd": {"anions_around": 7.583, "median_bond_angstrom": 2.456}, "Ta": {"anions_around": 5.8, "median_bond_angstrom": 1.97}}, "largest_force_left_ev_angstrom": 0.041, "structure_from_learned_potential": {"lattice_angstrom": [[11.254, 0.0, 0.0], [0.0, 11.254, 0.0], [0.0, 0.0, 11.254]], "sites_fractional": [["O", 0.3722, 0.7251, 0.3256], ["Nd", 0.9763, 0.3029, 0.2302], ["O", 0.2434, 0.1948, 0.503], ["O", 0.4838, 0.1717, 0.1284], ["Nd", 0.0222, 0.7362, 0.9037], ["O", 0.6603, 0.3103, 0.5408], ["O", 0.5468, 0.0663, 0.5224], ["O", 0.7977, 0.7448, 0.3277], ["O", 0.3328, 0.4134, 0.9485], ["O", 0.3718, 0.0098, 0.2835], ["O", 0.8742, 0.5702, 0.8935], ["O", 0.5461, 0.7464, 0.909], ["O", 0.866, 0.4458, 0.6845], ["Nd", 0.989, 0.3458, 0.8786], ["Nd", 0.2068, 0.0883, 0.6896], ["Nd", 0.2631, 0.7943, 0.171], ["O", 0.0632, 0.8851, 0.2834], ["Ta", 0.0411, 0.9794, 0.4245], ["O", 0.7394, 0.0278, 0.648], ["O", 0.8939, 0.4959, 0.281], ["Nd", 0.8172, 0.5701, 0.0983], ["Nd", 0.999, 0.6765, 0.3249], ["Nd", 0.5156, 0.6312, 0.6138], ["O", 0.8738, 0.7441, 0.7218], ["O", 0.5729, 0.7702, 0.4581], ["O", 0.4699, 0.8746, 0.1043], ["O", 0.0798, 0.1302, 0.3491], ["O", 0.8814, 0.3646, 0.0512], ["O", 0.1889, 0.9325, 0.5039], ["O", 0.8305, 0.2068, 0.8572], ["Ta", 0.5707, 0.0114, 0.6895], ["Nd", 0.7684, 0.8251, 0.5266], ["O", 0.0745, 0.1402, 0.8682], ["Nd", 0.4056, 0.9026, 0.4731], ["O", 0.3788, 0.438, 0.1921], ["O", 0.4457, 0.2925, 0.3576], ["Nd", 0.6941, 0.3167, 0.751], ["Ta", 0.1399, 0.7696, 0.6075], ["O", 0.3322, 0.6355, 0.0475], ["O", 0.8454, 0.1365, 0.2032], ["O", 0.7368, 0.6183, 0.5736], ["O", 0.7719, 0.8919, 0.8783], ["Ta", 0.0752, 0.2581, 0.5034], ["Ta", 0.5112, 0.0153, 0.1859], ["O", 0.161, 0.3412, 0.1244], ["O", 0.118, 0.6524, 0.7261], ["Ta", 0.8053, 0.5928, 0.7377], ["Nd", 0.417, 0.2126, 0.9115], ["Ta", 0.1421, 0.0165, 0.9746], ["O", 0.9564, 0.7181, 0.1113], ["O", 0.1831, 0.0743, 0.1187], ["Ta", 0.6376, 0.8735, 0.9662], ["O", 0.3957, 0.6111, 0.7849], ["Nd", 0.5041, 0.5422, 0.9523], ["Nd", 0.2499, 0.4754, 0.7457], ["O", 0.391, 0.9948, 0.67], ["Nd", 0.3685, 0.8323, 0.8269], ["O", 0.6479, 0.542, 0.7771], ["Nd", 0.779, 0.4526, 0.4551], ["Nd", 0.7288, 0.1408, 0.416], ["O", 0.9826, 0.9495, 0.981], ["O", 0.1047, 0.8903, 0.7377], ["Nd", 0.2882, 0.5346, 0.3882], ["O", 0.3115, 0.7654, 0.6154], ["Nd", 0.8585, 0.9185, 0.1774], ["O", 0.9925, 0.822, 0.5145], ["Nd", 0.4388, 0.2631, 0.5655], ["Nd", 0.7215, 0.22, 0.0608], ["Nd", 0.5857, 0.7181, 0.2671], ["O", 0.7073, 0.7783, 0.0938], ["O", 0.171, 0.5885, 0.2104], ["O", 0.3748, 0.4723, 0.5723], ["O", 0.1974, 0.8484, 0.9761], ["Nd", 0.9048, 0.0191, 0.7806], ["O", 0.0201, 0.097, 0.5729], ["O", 0.086, 0.3278, 0.6526], ["Ta", 0.5347, 0.4066, 0.2633], ["O", 0.5564, 0.5174, 0.3837], ["O", 0.1359, 0.3662, 0.3836], ["O", 0.5898, 0.3367, 0.934], ["O", 0.1436, 0.6483, 0.4794], ["Nd", 0.2715, 0.2078, 0.2675], ["O", 0.3188, 0.2711, 0.7418], ["O", 0.535, 0.984, 0.8672], ["O", 0.8687, 0.9843, 0.4035], ["O", 0.9106, 0.2838, 0.444], ["O", 0.6077, 0.5251, 0.1499], ["O", 0.5695, 0.8432, 0.6722], ["O", 0.1169, 0.5207, 0.9509], ["Ta", 0.2315, 0.4922, 0.0723], ["O", 0.5457, 0.1802, 0.7402], ["O", 0.6215, 0.9775, 0.3027], ["O", 0.6774, 0.3145, 0.2662], ["O", 0.662, 0.0151, 0.0735], ["O", 0.2874, 0.0398, 0.8858]]}, "structure_after_r2scan": {"lattice_angstrom": [[11.3, 0.039, 0.19], [0.039, 10.725, -0.099], [0.19, -0.099, 11.226]], "sites_fractional": [["O", 0.3748, 0.7316, 0.3258], ["Nd", 0.9805, 0.2953, 0.2279], ["O", 0.2447, 0.1961, 0.5025], ["O", 0.4512, 0.183, 0.1275], ["Nd", 0.0268, 0.7303, 0.9078], ["O", 0.6561, 0.3139, 0.5383], ["O", 0.5517, 0.0585, 0.5208], ["O", 0.7927, 0.7299, 0.3254], ["O", 0.3402, 0.4083, 0.9534], ["O", 0.3588, 0.0069, 0.2877], ["O", 0.8674, 0.5774, 0.8994], ["O", 0.5472, 0.7464, 0.914], ["O", 0.8727, 0.4435, 0.6974], ["Nd", 0.9853, 0.3529, 0.8636], ["Nd", 0.2053, 0.0939, 0.6899], ["Nd", 0.2643, 0.8068, 0.1738], ["O", 0.0659, 0.8791, 0.2835], ["Ta", 0.0373, 0.9773, 0.4292], ["O", 0.741, 0.0268, 0.6439], ["O", 0.8988, 0.4905, 0.2772], ["Nd", 0.8176, 0.5696, 0.1049], ["Nd", 0.0028, 0.67, 0.3243], ["Nd", 0.5214, 0.6242, 0.6126], ["O", 0.8717, 0.7574, 0.7257], ["O", 0.5697, 0.7705, 0.4618], ["O", 0.4677, 0.8774, 0.1077], ["O", 0.0808, 0.1336, 0.3524], ["O", 0.8921, 0.3656, 0.0509], ["O", 0.1861, 0.9274, 0.5046], ["O", 0.8324, 0.2071, 0.8508], ["Ta", 0.5722, 0.0079, 0.6887], ["Nd", 0.7637, 0.8239, 0.5234], ["O", 0.072, 0.1444, 0.8643], ["Nd", 0.4014, 0.9037, 0.4711], ["O", 0.3717, 0.4345, 0.2081], ["O", 0.458, 0.272, 0.3562], ["Nd", 0.6987, 0.314, 0.7444], ["Ta", 0.1396, 0.7656, 0.6082], ["O", 0.3412, 0.6363, 0.0544], ["O", 0.8536, 0.1294, 0.1928], ["O", 0.7426, 0.6144, 0.5747], ["O", 0.7624, 0.9118, 0.8802], ["Ta", 0.0756, 0.2666, 0.5038], ["Ta", 0.5008, 0.0272, 0.1893], ["O", 0.1635, 0.3402, 0.1322], ["O", 0.1161, 0.6426, 0.7266], ["Ta", 0.8043, 0.5983, 0.7421], ["Nd", 0.4237, 0.2046, 0.908], ["Ta", 0.1382, 0.0163, 0.9716], ["O", 0.9599, 0.7151, 0.1134], ["O", 0.1754, 0.0724, 0.1185], ["Ta", 0.6325, 0.8812, 0.972], ["O", 0.4017, 0.6121, 0.7865], ["Nd", 0.5076, 0.5393, 0.9519], ["Nd", 0.258, 0.4745, 0.7519], ["O", 0.3926, 0.9924, 0.6683], ["Nd", 0.3727, 0.8307, 0.8266], ["O", 0.6472, 0.5378, 0.7755], ["Nd", 0.7706, 0.4562, 0.4387], ["Nd", 0.7217, 0.1407, 0.4095], ["O", 0.9795, 0.9431, 0.9773], ["O", 0.1019, 0.893, 0.7419], ["Nd", 0.293, 0.5435, 0.3917], ["O", 0.3106, 0.7564, 0.6116], ["Nd", 0.8654, 0.9116, 0.1785], ["O", 0.9866, 0.8209, 0.5187], ["Nd", 0.4391, 0.2589, 0.5642], ["Nd", 0.7387, 0.2242, 0.0486], ["Nd", 0.5828, 0.723, 0.2664], ["O", 0.7093, 0.7854, 0.0957], ["O", 0.1735, 0.6007, 0.2137], ["O", 0.3765, 0.4705, 0.5698], ["O", 0.1991, 0.8405, 0.9742], ["Nd", 0.9088, 0.0092, 0.7728], ["O", 0.0192, 0.0982, 0.5776], ["O", 0.0925, 0.3336, 0.6577], ["Ta", 0.5322, 0.3989, 0.2604], ["O", 0.5548, 0.5162, 0.3813], ["O", 0.1404, 0.3763, 0.3851], ["O", 0.5991, 0.3319, 0.9335], ["O", 0.1359, 0.6431, 0.4786], ["Nd", 0.2714, 0.2139, 0.2695], ["O", 0.3202, 0.2683, 0.7428], ["O", 0.5254, 0.9892, 0.8673], ["O", 0.866, 0.9829, 0.4006], ["O", 0.9115, 0.2911, 0.4457], ["O", 0.6046, 0.5259, 0.1456], ["O", 0.5774, 0.8307, 0.6815], ["O", 0.1244, 0.5209, 0.9505], ["Ta", 0.2342, 0.4935, 0.0749], ["O", 0.5443, 0.1853, 0.7343], ["O", 0.6132, 0.9825, 0.3], ["O", 0.6823, 0.3102, 0.26], ["O", 0.6427, 0.0353, 0.0723], ["O", 0.284, 0.0409, 0.8822]]}, "notes_on_the_results": {"known_limit": "Against 12 measured cases on GaN and SiC, ten of this method's conduction edges were within about 0.8 eV, as often high as low. MgO's was about 3 eV too low, and that of an oxide of Al and Ti 1.5 eV too high. So a change in the barrier for electrons between insulators was no better than predicting none. Where our DFT code holds a lanthanide's 4f shell in the core, it uses pslibrary's PAW files with an added f projector. That projector was set by agreement with VASP, so a repeat in VASP isn't wholly independent. "}, "run_times": ["r²SCAN and HSE06 on the channel's crystal in our DFT code (4 atoms): 11 s on 16 vCPUs (Intel Xeon).", "melt, quench and vibrations of the glass with PET-MAD, 6 runs (95 atoms): 1,737 to 1,846 s each on 4 vCPUs (AMD EPYC).", "r²SCAN relaxation of the glass in our DFT code, 6 runs (95 atoms): 216 to 646 s each on 16 vCPUs (AMD EPYC, Intel Xeon).", "levels of the glass in our DFT code, once with HSE06 and twice with dielectric-dependent PBE0, 6 runs (95 atoms): 263 to 421 s each on 16 vCPUs (AMD EPYC, Intel Xeon).", "melt and quench of the insulator on the channel with PET-MAD, 10 runs (278 atoms): 672 to 1,370 s each on 16 vCPUs (AMD EPYC, Intel Xeon).", "r²SCAN relaxation of the stack in our DFT code, 10 runs (368 atoms): 558 to 1,104 s each on 16 vCPUs (AMD EPYC, Intel Xeon)."]}